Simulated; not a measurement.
{"what": "The passage of one B atom through monolayer h-BN with a six-atom hole (one ring).", "series": ["Non-metal atoms through monolayer h-BN with a six-atom hole (one ring) (the atom changes)", "B atoms through openings in monolayer h-BN (the opening changes)", "B atoms through sheets with a six-atom hole (one ring) (the sheet changes)"], "method": "Plane-wave PAW DFT in VASP 6.6.1, with Gaussian smearing of 0.01 eV, and a correction of the energy for the cell's dipole. Structures, and every value that names no other method, are from r²SCAN+rVV10 on Γ alone, at its own lattice constant. Structures, paths and vibrations are on quicker settings (450 eV, coarser grids and softer datasets), and the values under energies are single points at 500 eV. At each minimum and top the next lower total moment was tried too. So was the next higher, if the free guest and the empty sheet have that much, if moments were opposed, or if the gap for turning a spin was under 1.2 eV. Where a low-lying state had two or more unpaired electrons on separate atoms, one start with those opposed was tried as well. The values of HSE06+D3(BJ), rev-vdW-DF2, RPBE+D3(0) are single points at those structures, from r²SCAN+rVV10's lowest spin state and any of another total within 0.4 eV, and not their own minima or saddles. D3 is added by the library dftd3, with no three-body term. The periodic cell is neutral, with one guest, and the sheet free-standing, with no substrate or field. Spin is collinear, with no spin–orbit coupling. Energies are static, with no zero-point or thermal terms, except where they say so.", "search": "The learned potential PET-MAD-S 1.6 proposed the structures: it dropped the atom on up to ten spots of each face (or of one, where they're alike) and put it at 16 random places in the sheet, all within 3.5 Å of the defect's middle. The minima and tops given here were then relaxed in r²SCAN+rVV10, with every atom free and the cell fixed, by our own optimiser. A hop's images were roughly relaxed across it, each with a spring to its proposed place, and its saddle was then converged with no spring. A saddle's order was tested only in the guest's own vibrations. The atom was also dropped into the widest channel in r²SCAN+rVV10 itself, and straight over the potential's best landing if that lay within the sheet and no other drop had reached it. The path is the lowest over all those hops, which may be joined through copies by symmetry. Hops that looked far lower than the highest weren't climbed. No path was tried on which the atom stays behind in place of one of the sheet's, or carries one away, so a lower route may exist.", "lab_check": "This kind missed its only measured barrier: r²SCAN+rVV10 gives 4.2 eV for H through flat graphene, four times the 1.0 eV that one lab infers for it (Sun et al., arXiv:1912.09220), perhaps of another process. H's binding to graphene is within 3% of a value inferred from its lifetime on graphite, and Si's bond in graphene's vacancy within 4% of its imaged length. Six of seven observed sites or moments are right. The exception is H on h-BN, which is seen on B in a thin film, and here rests unbonded. Nothing is checked for the chalcogenides, or for a barrier at a defect.", "known_errors": "The search can miss a lower path or minimum. Two random cases that were searched again, harder and from another seed, gave the same within 1 meV, which is too few to say how often. The cell's size is still untested for atoms. The other functionals are at the main one's lattice constant, so part of their spread is strain. In graphene and h-BN, RPBE gains about 0.8 eV for each Å by which the sheet's bonds lengthen in all, which can be most of a low barrier, and rev-vdW-DF2 a third of that. ", "definitions": "A minimum counts if the guest has pulled none of the sheet's atoms from its place and lies within 4.3 Å of the defect's axis, or else only where no other was found. A landing is the lowest such one that an atom dropped from that side relaxed into, which can lie within the sheet, or any lower one on the paths at over 0.5 Å from the middle on that side, if the way from there has the same top. A barrier is the path's top over that landing, so it leaves out the energy to get away again afterwards. The binding energy is the free atom's and the empty sheet's, less that of the deepest minimum that counts, which needn't lie on the path. A height is over the sheet's middle plane, as that lies about the atom. ", "empty_sheet": {"cell": "B33N33", "lattice_constant_A": 2.498, "faces_are_alike": true, "widest_straight_channel_radius_to_the_nuclei_A": 2.83, "buckling_A": 0.04, "cell_moment_muB": 0, "gap_between_the_cells_levels_at_Γ_eV": {"r²SCAN+rVV10": 3.07, "HSE06+D3(BJ)": 3.99}, "about": "It was relaxed from the lowest form that an earlier search, in our DFT code, had found from starts near the plain cut. One whose atoms have hopped to other sites could be lower.", "largest_move_as_the_opening_relaxed_A": 0.34}, "free_atom_moment_muB": {"r²SCAN+rVV10": 1.0, "HSE06+D3(BJ)": 1.0, "rev-vdW-DF2": 1.0, "RPBE+D3(0)": 1.0}, "outcome": "From above the atom relaxes as far as it does from below, so no barrier was found on the way in. What holds it back is the depth of its minimum. In r²SCAN+rVV10 the opening holds the atom 6.1 eV more tightly than the perfect sheet's face does, so getting away costs more than passing. The guest is one of the sheet's own elements, so it can fill an empty site, or change places with one of the sheet's atoms. Only its own passage was searched, and such an exchange may be far easier, so no rate is given.", "energies": {"barrier_from_above_eV": {"r²SCAN+rVV10": 0.0}, "binding_energy_eV": {"r²SCAN+rVV10": 6.69, "HSE06+D3(BJ)": 6.67, "rev-vdW-DF2": 6.7, "RPBE+D3(0)": 6.49}, "deepest_minimum_over_an_adatom_on_the_perfect_sheet_eV": {"r²SCAN+rVV10": -6.06, "HSE06+D3(BJ)": -6.08, "rev-vdW-DF2": -6.04, "RPBE+D3(0)": -5.92}}, "agreement": {"binding_energy": "The 4 functionals span 0.21 eV (3% of r²SCAN+rVV10's value), and agree on the sign."}, "landing_from_above": {"height_A": 0.0, "nearest_neighbours_A": {"N": [1.4], "B": [1.83]}, "moment_in_the_guest's_paw_sphere_muB": 0.2, "guest_bader_charge_e": 0.9, "largest_move_of_a_sheet_atom_A": 0.39, "cell_moment_muB": {"r²SCAN+rVV10": 1.0, "HSE06+D3(BJ)": 1.0, "rev-vdW-DF2": 1.0, "RPBE+D3(0)": 1.0}, "gap_between_the_cells_levels_at_Γ_eV": {"r²SCAN+rVV10": 1.65, "HSE06+D3(BJ)": 2.32}}, "held_in_the_widest_channel": {"about": "In r²SCAN+rVV10 on the quicker settings, with the atom held at the height at which that is narrowest, and all else roughly relaxed on a spring. It needn't be a minimum or a saddle.", "over_the_free_atom_eV": -2.2}, "structures": {"about": "Cartesian positions in Å, from r²SCAN+rVV10, of the guest and then of 24 of the sheet's atoms about its way.", "cell": [[14.99, 0.0, 0.0], [-7.495, 12.982, 0.0], [0.0, 0.0, 14.0]], "empty": ["B -1.15 3.59 0.01", "N 0.00 2.83 0.00", "N -1.24 5.05 0.01", "B 2.53 -2.79 0.01", "N 2.45 -1.42 0.00", "B 2.79 1.61 -0.01", "N 3.76 0.70 -0.01", "B 1.15 3.59 -0.01", "N 2.48 2.91 -0.02", "B 0.00 5.77 0.00", "N 1.24 5.05 -0.01", "B 3.68 -0.80 0.00", "B 5.03 1.44 -0.01", "B 3.76 3.64 -0.02", "N -3.76 0.70 0.01", "B -2.53 -2.79 -0.01", "N -1.28 -3.61 0.00", "B -3.68 -0.80 0.00", "N -2.45 -1.42 0.00", "B -2.79 1.61 0.01", "B -3.76 3.64 0.02", "N -2.48 2.91 0.02", "B 0.00 -3.22 0.00", "N 1.28 -3.61 0.01"], "landing_from_above": ["B 0.58 1.55 -0.01", "B -1.19 3.58 -0.01", "N 0.09 2.86 -0.01", "N -1.22 5.01 -0.01", "B 2.53 -2.81 0.01", "N 2.42 -1.45 0.01", "B 2.41 1.51 -0.01", "N 3.63 0.75 0.00", "B 1.31 3.68 -0.01", "N 2.53 2.95 -0.01", "B 0.01 5.79 -0.01", "N 1.27 5.09 -0.01", "B 3.62 -0.75 0.00", "B 4.92 1.44 0.00", "B 3.78 3.65 -0.01", "N -3.75 0.71 0.00", "B -2.52 -2.77 0.01", "N -1.26 -3.59 0.01", "B -3.70 -0.78 0.00", "N -2.46 -1.40 0.00", "B -2.60 1.46 -0.01", "B -3.73 3.59 0.00", "N -2.44 2.85 -0.01", "B 0.02 -3.22 0.01", "N 1.29 -3.64 0.01"]}, "run_times": ["r²SCAN+rVV10 relaxations of the perfect sheet's unit in VASP, at eight lattice constants (2 atoms): 412 s on 8 vCPUs (AMD EPYC).", "r²SCAN+rVV10 relaxation in VASP, with any trials of other spin states, 8 runs (66 to 67 atoms): 265 to 6,607 s each on 16 vCPUs (AMD EPYC, Intel Xeon).", "a search for resting places and paths, by the learned potential PET-MAD-S 1.6 (67 atoms): 150 s on 8 vCPUs (AMD EPYC).", "r²SCAN+rVV10 relaxation of one image across its path, in VASP (67 atoms): 2,207 s on 16 vCPUs (AMD EPYC).", "single points in VASP, with any trials of other spin states, by r²SCAN+rVV10, rev-vdW-DF2, RPBE+D3(0), 2 runs (66 to 67 atoms): 318 to 1,103 s each on 16 vCPUs (AMD EPYC, Intel Xeon).", "single points in VASP, with any trials of other spin states, by r²SCAN+rVV10, HSE06+D3(BJ), 2 runs (66 to 67 atoms): 287 to 606 s each on 32 vCPUs (AMD EPYC, Intel Xeon).", "single points in VASP, with any trials of other spin states, by r²SCAN+rVV10, rev-vdW-DF2, RPBE+D3(0) (1 atoms): 561 s on 8 vCPUs (AMD EPYC).", "single points in VASP, with any trials of other spin states, by r²SCAN+rVV10, HSE06+D3(BJ) (1 atoms): 207 s on 8 vCPUs (AMD EPYC).", "single points in VASP, with any trials of other spin states, by r²SCAN+rVV10 (1 atoms): 112 s on 8 vCPUs (AMD EPYC)."]}